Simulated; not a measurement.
{"property": "the formation energy and dipole of a step, from a vicinal face", "crystal": "fcc Cu", "terrace": "(110)", "step": "the step along [1-12]", "vicinal_face": "(13 11 -1)", "PBEsol_sizes_ang": {"terraces' width": 12.37, "step's period": 4.37, "step's height": 1.26}, "series": ["The step along [1-12] on Cu(110), by the terraces' width", "The step along [1-12] between (110) terraces, on the (13 11 -1) faces of fcc crystals, by the crystal"], "method": "Plane-wave PAW DFT in VASP 6.6.1, in r²SCAN+rVV10, PBEsol, RPBE and LDA, with the dataset Cu (made for PBE), a cutoff of 400 eV and 0.3 eV of first-order Methfessel–Paxton smearing, from which the energies are extrapolated to none. In rVV10, b is 11.95. PBEsol relaxed the atoms, keeping their symmetry, until no force passed 0.008 eV/Å, with rough real-space projectors and 16 k-points in the whole zone. Each method's energy is a single point on that structure, stretched to the method's own bulk lattice, on 75 k-points in PBEsol and as dense a mesh in the others. Each slab's energy includes a small correction for the truncation of its Ewald sum. The runs have no spin. There is no spin–orbit, zero-point or thermal term. No reconstruction was tried, though some real faces and edges have one.", "definitions": "A vicinal face is a regular staircase of terraces and steps, each one layer high. The step's energy is the face's energy less that of its terraces, for each period or length of step, so it includes the steps' interaction at this spacing. The terraces' part is read from a straight line through the energies of relaxed flat slabs of 6 to 21 layers, whose single points have 1188 k-points, at as many Cu atoms for the area projected on the terrace. That fit, and the mean that gives the terrace's work function, weight the thicker slabs more. The dipole is the fall in the work function from the flat terrace's, times the face's area for each period of step and the vacuum's permittivity, and is positive with its positive end outward. Each slab was cut from the bulk crystal with a centre of inversion, so that its two faces are alike, and no atom is held. Lengths are in Å, and atoms are listed from the outermost in. Neighbours are those within 3.03 Å as cut. An atom's move and the mean change in its distances to them are from the slab as cut. Its d centre is the mean energy of its filled d states, relative to the Fermi level.", "known_errors": "This method missed our check against 13 measured step energies, some of which are free energies at high temperature. r²SCAN+rVV10's median error was 17% (PBEsol 11%, LDA 14%, RPBE 41%), within our mark of 20%, but only 61% of clearly different pairs came in the right order, where we asked for 80%. Its eight values on Cu, Ag, Pt and Pb were all within 20%, and two on TiN(100) within 31%. On Nb(110) it was five times the measured value, whose surface probably held oxygen. Its dipoles were 28% under the measured one on Cu(111), and 76% under on Pt(111). In PBEsol tests, steps' energies on Cu(111), Cu(100), Ru(0001), Mo(110) and Ir(111) stayed within ±1.5% in slabs 16 to 24 Å thick. Al's were up to 17% higher at 18 Å than at 24 Å with a denser k-mesh and wider smearing, and their dipoles were up to 3.5 times as large, or of the other sign. From 24 to 36 Å, four of Al's then stayed within ±3%, though their dipoles still moved by 10 to 28%. One on Ir(110) varied by ±9% from 18 to 30 Å, one on Pb(100) by ±10% from 18 to 24 Å, and one on Pb(111) by ±13% from 18 to 36 Å. On wide terraces of Cu and Ag, a k-mesh 1.7 times as dense each way moved them by 1 to 3%. Relaxing in each method moved those on Cu, Ru, Mo and TiN(100) by at most 0.5%. None of 13 steps found a lower structure when shaken in a cell twice as long.", "step_energy_meV_per_period": {"r²SCAN+rVV10": 190, "PBEsol": 173, "RPBE": 126, "LDA": 181}, "step_energy_meV_per_ang": {"r²SCAN+rVV10": 43.4, "PBEsol": 39.6, "RPBE": 28.0, "LDA": 41.9}, "agreement": "The methods agree on its sign, and their range is 38% of their mean.", "changes_in_PBEsol's_energy_per_period_in_numerical_checks": {"a slab about 13 Å thick in place of 18": "-6 meV (3%)", "a k-mesh about 1.25 times as coarse each way": "-9 meV (5%)", "the two flat slabs of the nearest thicknesses in place of the line through all": "-3 meV (2%)"}, "vicinal_face's_surface_energy_J_per_m2": {"r²SCAN+rVV10": 2.134, "PBEsol": 1.93, "RPBE": 1.329, "LDA": 2.12}, "vicinal_face's_work_function_eV": {"r²SCAN+rVV10": 4.44, "PBEsol": 4.47, "RPBE": 4.17, "LDA": 4.73}, "step_dipole_debye_per_period": {"r²SCAN+rVV10": 0.029, "PBEsol": 0.028, "RPBE": 0.027, "LDA": 0.029}, "change_in_PBEsol's_dipole_on_the_thinner_slab": "-0.033 debye (118%)", "in_PBEsol": {"missing_neighbours_per_period_beyond_the_terraces'": 1.0, "estimate_from_the_terrace's_energy_and_square_roots_of_neighbour_counts_meV_per_period": 185, "fall_in_the_step's_energy_by_relaxation_meV_per_period": 20, "slab": {"face": "(13 11 -1)", "atoms": {"Cu": 86}, "thickness_in_the_terrace's_layers": 14.3, "cell_ang": [[4.372, 0.0, 0.0], [2.186, 12.429, 0.0], [0.0, 0.0, 29.8]], "upper_face's_atoms_that_lack_neighbours": ["Cu at 2.90 0.10 23.65; 6 neighbours; moved by -0.01 -0.03 -0.15; bonds -2.9%; d centre -2.32 eV", "Cu at 3.63 10.52 23.48; 7 neighbours; moved by -0.02 +0.01 -0.10; bonds -1.9%; d centre -2.40 eV", "Cu at 2.18 8.46 23.29; 7 neighbours; moved by +0.00 +0.01 -0.09; bonds -1.8%; d centre -2.38 eV", "Cu at 5.10 6.42 23.09; 7 neighbours; moved by +0.00 +0.01 -0.07; bonds -1.8%; d centre -2.38 eV", "Cu at 3.65 4.37 22.90; 7 neighbours; moved by +0.00 +0.01 -0.06; bonds -1.8%; d centre -2.38 eV", "Cu at 2.20 2.30 22.73; 8 neighbours; moved by +0.02 -0.01 -0.02; bonds -1.1%; d centre -2.47 eV", "Cu at 0.72 0.27 22.55; 10 neighbours; moved by -0.01 +0.01 +0.02; bonds -0.6%; d centre -2.71 eV", "Cu at 5.83 10.62 22.34; 11 neighbours; moved by +0.00 -0.01 +0.01; bonds -0.6%; d centre -2.84 eV", "Cu at 4.37 8.58 22.15; 11 neighbours; moved by +0.00 -0.01 +0.03; bonds -0.4%; d centre -2.82 eV", "Cu at 2.91 6.53 21.96; 11 neighbours; moved by +0.00 -0.01 +0.05; bonds -0.4%; d centre -2.81 eV", "Cu at 1.46 4.47 21.77; 11 neighbours; moved by +0.01 -0.01 +0.06; bonds -0.3%; d centre -2.81 eV", "Cu at 4.38 2.43 21.56; 11 neighbours; moved by +0.01 +0.00 +0.07; bonds -0.1%; d centre -2.79 eV"]}}, "terrace's_surface_energy_J_per_m2": {"r²SCAN+rVV10": 2.089, "PBEsol": 1.889, "RPBE": 1.301, "LDA": 2.076}, "terrace's_work_function_eV": {"r²SCAN+rVV10": 4.46, "PBEsol": 4.49, "RPBE": 4.19, "LDA": 4.75}, "bulk_lattices_ang": {"r²SCAN+rVV10": {"a": 3.571}, "PBEsol": {"a": 3.57}, "RPBE": {"a": 3.677}, "LDA": {"a": 3.528}}, "doubts": ["Some of these results are doubtful; see the notes after them."], "notes_on_the_results": {"doubts": ["The thinner slab moves PBEsol's dipole of 0.028 debye by 0.033, so the dipoles are only rough."]}, "run_times": ["r²SCAN+rVV10 fit of a bulk lattice, in VASP (1 atoms): 269 s on 16 vCPUs (AMD EPYC).", "PBEsol fit of a bulk lattice, in VASP (1 atoms): 50 s on 16 vCPUs (AMD EPYC).", "RPBE fit of a bulk lattice, in VASP (1 atoms): 55 s on 16 vCPUs (AMD EPYC).", "LDA fit of a bulk lattice, in VASP (1 atoms): 34 s on 16 vCPUs (AMD EPYC).", "PBEsol relaxation of a slab, in VASP, 2 runs (62 to 86 atoms): 1,729 to 4,164 s each on 32 vCPUs (AMD EPYC).", "r²SCAN+rVV10 single point of a slab, in VASP (86 atoms): 9,753 s on 32 vCPUs (AMD EPYC).", "PBEsol relaxation of a slab, in VASP, 16 runs (6 to 21 atoms): 163 to 4,644 s each on 16 vCPUs (AMD EPYC, Intel Xeon).", "r²SCAN+rVV10 single point of a slab, in VASP, 16 runs (6 to 21 atoms): 449 to 6,223 s each on 16 vCPUs (AMD EPYC, Intel Xeon).", "PBEsol single point of a slab, in VASP, 3 runs (62 to 86 atoms): 4,415 to 6,111 s each on 32 vCPUs (AMD EPYC).", "PBEsol single point of a slab, in VASP, 16 runs (6 to 21 atoms): 169 to 3,478 s each on 16 vCPUs (AMD EPYC, Intel Xeon).", "RPBE single point of a slab, in VASP (86 atoms): 18,658 s on 32 vCPUs (AMD EPYC).", "RPBE single point of a slab, in VASP, 16 runs (6 to 21 atoms): 142 to 3,280 s each on 16 vCPUs (AMD EPYC, Intel Xeon).", "LDA single point of a slab, in VASP (86 atoms): 6,160 s on 32 vCPUs (Intel Xeon).", "LDA single point of a slab, in VASP, 16 runs (6 to 21 atoms): 107 to 4,640 s each on 16 vCPUs (AMD EPYC, Intel Xeon)."]}